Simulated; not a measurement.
{"material": "amorphous Si₆₉Mg₃₁ oxynitride with 64% N", "nominal_atomic_percent": {"Mg": 13.59, "N": 35.93, "O": 20.21, "Si": 30.26}, "how_its_cells_were_made": "The learned potential PET-MAD-S 1.6 cooled 6 melts of about 100 atoms (starting temperature 3500 to 4000 K) at 78 to 89 K/ps, with its pressure corrected to DFT's, to 45% of their starting temperature, and then to 300 K in a few ps. VASP, in r²SCAN+rVV10 without spin, then relaxed each glass's atoms and volume at 0 K. Springs kept the hot anions from pairing. So fast a quench leaves more disorder than a real glass has, and the composition may really crystallise or unmix.", "cell": "Number 3 of 6. One cell's values scatter about the glass's.", "atoms_in_the_cell": {"Mg": 14, "N": 36, "O": 20, "Si": 30}, "structure": {"method": "A learned potential's quench, last relaxed in r²SCAN+rVV10 by our DFT code.", "cubic_cell_side_angstrom": 10.329, "positions_angstrom": {"Mg": [[10.11, 0.01, 8.8], [4.41, 3.26, 9.44], [7.5, 5.54, 7.12], [6.92, 6.58, 0.02], [2.27, 8.04, 8.2], [5.5, 4.28, 4.69], [5.07, 4.63, 1.74], [5.03, 0.48, 1.47], [9.26, 9.03, 2.31], [9.04, 1.36, 1.43], [1.18, 2.79, 9.9], [5.05, 2.2, 6.55], [0.04, 4.63, 6.12], [2.94, 9.98, 6.22]], "N": [[7.86, 7.11, 5.56], [9.71, 3.22, 1.52], [9.07, 8.91, 7.12], [9.34, 6.19, 8.13], [2.12, 8.64, 0.98], [1.39, 0.77, 10.0], [3.68, 6.65, 7.74], [5.71, 0.99, 3.27], [6.23, 6.35, 2.16], [0.96, 5.01, 3.3], [7.72, 2.38, 10.28], [6.2, 10.27, 9.74], [4.1, 5.18, 10.17], [3.92, 3.99, 6.51], [6.69, 3.77, 2.88], [1.38, 4.84, 7.65], [5.68, 8.49, 4.27], [3.75, 3.84, 3.28], [0.38, 0.15, 2.24], [7.86, 1.07, 7.72], [3.58, 9.84, 8.4], [7.25, 8.85, 1.77], [0.18, 7.06, 4.81], [0.3, 8.35, 9.34], [6.76, 2.64, 5.34], [2.84, 6.05, 5.0], [5.56, 6.01, 5.8], [2.82, 0.97, 2.19], [7.26, 10.28, 5.35], [1.24, 6.01, 10.21], [1.25, 0.52, 7.38], [3.01, 6.24, 2.11], [2.12, 3.68, 1.19], [9.47, 1.5, 5.61], [2.76, 2.49, 8.51], [6.13, 8.81, 7.24]], "O": [[4.58, 2.52, 0.98], [1.6, 0.53, 4.84], [1.36, 2.91, 6.07], [2.43, 8.35, 3.68], [8.65, 3.83, 6.78], [8.89, 10.19, 0.19], [8.01, 5.08, 0.77], [9.91, 3.95, 9.42], [4.57, 8.62, 1.96], [9.38, 9.29, 4.33], [5.11, 7.8, 9.64], [4.57, 0.46, 5.65], [1.08, 2.51, 3.43], [7.94, 8.06, 9.53], [10.26, 7.34, 1.91], [6.24, 5.68, 8.72], [1.99, 8.33, 6.3], [8.73, 5.67, 3.27], [8.28, 1.34, 3.27], [5.67, 2.29, 8.4]], "Si": [[6.24, 7.56, 5.67], [2.43, 3.59, 7.23], [1.67, 0.0, 1.11], [2.62, 5.31, 0.65], [6.9, 1.52, 9.11], [1.89, 7.47, 4.98], [0.78, 1.38, 6.05], [0.85, 7.6, 0.42], [10.2, 6.3, 3.28], [3.35, 2.67, 2.04], [3.09, 7.95, 2.22], [5.69, 10.24, 4.58], [8.11, 2.35, 6.39], [7.52, 9.82, 6.97], [3.97, 5.72, 6.36], [2.41, 0.8, 8.6], [2.72, 5.2, 3.53], [0.31, 5.34, 8.8], [9.2, 8.05, 5.53], [9.26, 7.8, 8.49], [6.02, 8.0, 2.62], [6.81, 2.24, 3.62], [1.45, 0.95, 3.28], [5.16, 9.19, 8.66], [7.5, 9.36, 0.19], [8.72, 3.66, 0.25], [7.46, 5.19, 2.41], [4.73, 6.27, 8.97], [0.73, 3.64, 2.32], [8.66, 0.43, 4.59]]}}, "density": {"method": "The volume that VASP's r²SCAN+rVV10 gave after the learned potential's quench.", "known_error": "It was 4% from the measured density (root mean square) in 45 oxide glasses and dense films.", "g_per_cm3": 3.02}, "thermal_conductivity": {"method": "Calculated by the harmonic theory of Allen and Feldman, in r²SCAN+rVV10 without spin, by our plane-wave PAW DFT code. That relaxed the cell's atoms again at its volume, to 0.003 eV/Å, and found its force constants by perturbation theory, at 500 eV and Γ. They were interpolated to 4×4×4 wavevectors, with the long-ranged forces of the Born charges. A mode's diffusivity sums its couplings to the others by the heat flux, and we gave that sum's delta function a Gaussian's standard deviation of 1.6 meV, which is four spacings of the lower half of the modes. The modes have Bose–Einstein statistics, and the structure is frozen at every temperature. Anharmonicity, the long free paths of sound waves, any electrons' heat and a film's interfaces are left out.", "known_error": "It usually reads low, and it failed its check on films. For about 55 bulk oxide glasses at room temperature, it gave a median 0.8 of the measured value, and 0.65 to 1.1 for eight in ten. About a quarter of those were measured as diffusivities, which we multiplied by our own heat capacities. For 19 oxide and nitride films the median was 0.8 too, but that range was 0.5 to 1.6, and it predicted the changes between one laboratory's films no better than assuming none. In–Zn and In–Ga–Zn oxides read 0.45 to 0.75, and no oxide of Hf or Zr could be checked. Other temperatures are nearly unchecked, and the cold values can be much lower still, as Si₃N₄'s was at 100 K.", "cautions": ["Some of these results are doubtful; see the notes after them."], "at_300_k_w_per_m_k": 1.3, "along_x_y_and_z_at_300_k_w_per_m_k": [1.26, 1.41, 1.22], "by_temperature_w_per_m_k": {"100 K": 0.508, "150 K": 0.803, "200 K": 1.02, "250 K": 1.18, "300 K": 1.3, "400 K": 1.45, "500 K": 1.54, "600 K": 1.6}, "notes_on_the_results": {"cautions": ["In this cell, halving or doubling the Gaussian changes the value at 100 K by 13%."]}}, "dielectric_response": {"method": "Perturbation theory in r²SCAN+rVV10 by our DFT code, on a shifted 2×2×2 mesh, with the ions' part from the harmonic modes at Γ. One soft mode can dominate that part in a cell.", "known_error": "These weren't themselves checked against measurements. In 356 oxide cells both constants were a median 2% above those of a method in VASP, whose static constant erred by about 25% against measured oxides. That one was 1.6 to 1.8 times too high for five of nine films with much La or Zr, and only 0.4 to 0.6 of the four highest measured constants, those of Nb₂O₅, SrTa₂O₆, LaLuO₃ and a bismuth borate.", "electronic_dielectric_constant": 3.6, "static_dielectric_constant": 9.81, "mean_born_charges_e": {"Mg": 2.12, "N": -2.36, "O": -1.99, "Si": 3.17}}, "run_times": ["r²SCAN+rVV10 relaxation, perturbation theory with a field and Allen–Feldman sums in our DFT code (100 atoms): 391 s on 16 vCPUs (AMD EPYC)."]}